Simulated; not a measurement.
{"formula": "TlNdS2", "space_group": "R-3m", "property": "point defect", "of": {"defect": "S on Tl's site"}, "method": {"name": "HSE06 supercell at one k-point, with the atoms held where r²SCAN+rVV10 left them after a search in PBEsol, and corrected for its size", "program": "VASP 6.6.1, with our DFT code for the band gap and the permittivities, and pydefect 0.10.1 for the correction"}, "notes": ["Charges from +3 to −1 were calculated, in a supercell of 48 atoms whose images lie 11.4 Å apart. There, at one mean-value k-point, away from Γ, VASP relaxed 19 defect structures with PBEsol, and then, with r²SCAN+rVV10, the best at each charge that the defect held. A relaxation stops, often at its first step in the second functional, once it is predicted to gain under 4 meV more in the first or 8 meV in the second, and that gain is counted. One that runs out of steps may have up to 50 meV left. The size correction (after Kumagai and Oba) uses a static permittivity of 20 to 27 by axis.", "Only the nearest neighbours are listed, so longer bonds may be left out.", "A shallow level's depth isn't the hybrid's own, since the model takes its mass and permittivity from the study in r²SCAN.", "The remaining notes are on the crystal's structure and ground state.", "Nd is calculated as trivalent, with its 4f electrons held in the core, so their moment and levels are left out. Its PAW file is pslibrary's, regenerated with an added f projector that was set by agreement with VASP.", "The gap in r²SCAN+rVV10 is typically 20 to 30% too narrow, by our tests.", "The ground state's values with spin–orbit coupling are our DFT code's without it, plus the changes that VASP finds in r²SCAN, since our DFT code can't add it with our PAW files that hold 4f electrons in the core."], "caution": "Some of these results are doubtful; see the notes after them.", "values": {"host_band_gap_eV": 2.16, "stable_charges": [0, -1], "transition_levels": [{"charges": "0/-1", "above_valence_band_eV": 0.0, "below_conduction_band_eV": 2.16, "kind": "shallow acceptor"}]}, "structure": {"cell": {"a": 4.145, "c": 22.288}, "sites": [["Tl", "3a", 0, 0, 0], ["Nd", "3b", 0, 0, 0.5], ["S", "6c", 0, 0, 0.2358]], "relaxed_in": "r²SCAN+rVV10", "starting_structure": "a calculated one from the Materials Project"}, "ground_state": {"method": "r²SCAN+rVV10", "program": "our DFT code", "energy_above_hull_meV_per_atom": 0, "magnetic_order_without_4f_moments": "none"}, "notes_on_the_results": {"notes": ["VASP then ran HSE06 on two of the defect's structures and on the perfect cell, with the atoms held. Those are the states that were stable in r²SCAN or might become so, and the hybrid hasn't tested any other charge. The valence-band top is the perfect cell's highest level, moved by r²SCAN's step from its k-point to the true top, and the gap of 2.2 eV is HSE06's by our DFT code. These values leave out spin–orbit coupling, which hardly changes the ground state's gap. The 4f electrons of Nd are held in the core, so any band edge, level or trapping that they would bring is left out.", "As the Fermi level rises through the gap, the defect's charge goes from 0 to −1. (0/−1) is shallow: no deeper state of its hole was found, and a hydrogen-like model with a calculated band mass of 0.35 free-electron masses binds it by under 0.01 eV. No positive state was found to be stable in the gap.", "Counting from the valence-band top, the study from r²SCAN+rVV10's energies, in the same gap, has (0/−1) shallow, under 0.01 eV from the valence-band top by a hydrogen-like model.", "At a charge of −1, it has 2 S at 2.08 to 3.02 Å, where Tl had 6 S at 3.23 Å (of which 4 S are now 3.44 to 5.03 Å away), and lies 1.8 Å off the site.", "In HSE06 some of the charge is in a band at a charge of 0, so that state is left out.", "These further numbers aren't settled. A state at a charge of 0 isn't counted, since some of the charge is in a band. If it is counted, then by HSE06's own states, at 0 and −1, (0/−1) lies 0.11 eV inside the valence band. The energy of so spread a hole depends on the cell. At its one k-point, the perfect crystal's highest filled level lies 0.28 eV below the valence-band top, and the hole gains up to 0.10 eV by exchange with itself."], "on_the_method": {"known_error": "This sort of defect wasn't checked systematically, but donors' levels deeper than 0.1 eV were 0.3 eV from measured ones on average, and anion vacancies' 0.5 eV."}}, "run_times": {"this_property": ["Our DFT code, r²SCAN single point, 2 runs (4 atoms): 5 s (100 k-points) and 6 s (392 k-points) on 4 vCPUs (AMD EPYC).", "Our DFT code, r²SCAN single point with band energies, 3 runs (4 atoms): from 6 s (100 k-points, bands at 42 k-points) to 8 s (100 k-points, bands at 68 k-points) on 4 vCPUs (AMD EPYC), summing to 20 s.", "Our DFT code, HSE06 single point with band energies, 2 runs (4 atoms, 100 k-points): 2.1 min (bands at 1 k-point) and 2.5 min (bands at 3 k-points) on 16 vCPUs (AMD EPYC).", "Our DFT code, r²SCAN DFPT Γ-point phonons, permittivity and Born charges with their ground state (4 atoms, 196 k-points, 256-point k-mesh for the field's response in a reduced basis, 1,920-point k-mesh for the sum of the electric susceptibility): 4.1 min on 4 vCPUs (AMD EPYC).", "pydefect, finite-size charge corrections, 22 runs: 2 to 3 s each on 4 vCPUs, summing to 45 s.", "Its runs, timed or not, include those on the perfect crystal, and the semilocal search for the defect's structures."]}}